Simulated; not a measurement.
{"formula": "AgBiF5", "space_group": "C2/c", "property": "Bader charges", "method": {"name": "r²SCAN, with Bader's analysis of the density", "program": "our DFT code", "known_error": "In our tests on over 100 crystals, our DFT code's and VASP's mean charges of an element differed by 0.01 e in the median, and by about 0.3 e at most, in perchlorates, where our DFT code's match a calculation with all the electrons."}, "notes": ["Sites are numbered by element in the order of the structure's list, and are given only where an element's atoms differ by 0.05 e or more.", "A Bader charge is not an oxidation state: in a salt it's usually smaller, and in an alloy it also counts how the atoms share the space.", "Our own script averages the atoms' charges, and gives any maximum of the density on a bond between two like atoms of a non-metal or metalloid to those atoms.", "The values leave out spin–orbit coupling.", "The remaining notes are on the crystal's structure and ground state.", "r²SCAN can choose the wrong magnetic order, or give one to a crystal that really has none."], "caution": "The crystal's structure or ground state is in some doubt; see the notes after the results.", "structure": {"cell": {"a": 9.547, "b": 6.978, "c": 8.515, "beta": 116.9}, "sites": [["Ag", "4e", 0, 0.468, 0.25], ["Bi", "4a", 0, 0, 0], ["F", "4e", 0, 0.1184, 0.25], ["F", "8f", 0.0183, 0.3073, 0.9545], ["F", "8f", 0.2421, 0.4655, 0.3611]], "relaxed_in": "r²SCAN", "starting_structure": "a calculated one from the Alexandria database"}, "values": {"mean_charges_e": {"Ag": 1.25, "Bi": 2.33, "F": -0.72}, "charges_of_unlike_sites_e": {"F1": -0.75, "F2": -0.73, "F3": -0.69}, "mean_basin_volumes_Å3": {"Ag": 16.4, "Bi": 17.4, "F": 17.1}}, "ground_state": {"method": "r²SCAN", "program": "our DFT code", "energy_above_hull_meV_per_atom": 124, "magnetic_order": "antiferromagnetic"}, "notes_on_the_results": {"notes": ["The basins leave out 6% of the cell, where the density is under 0.001 electrons per bohr³.", "The remaining notes are on the crystal's structure and ground state.", "Another structure of this formula, one from Alexandria in space group C2/c too but with its atoms arranged differently, lies 65 meV per atom below the crystal.", "Against the structure on which the magnetic orders were first compared, the lowest one's relaxation shifts atoms by up to 0.07 Å.", "Without a U, the gap in r²SCAN of a compound with moments on an open d shell can be several times too narrow."]}, "run_times": {"this_property": ["Our DFT code, r²SCAN single point with Bader charges (14 atoms, 189 k-points, spin-polarised): 29 s on 16 vCPUs (AMD EPYC)."]}}